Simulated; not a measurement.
{"formula": "Mn2HfSnO6", "space_group": "R3", "property": "electric field gradients and quadrupole couplings", "method": {"name": "r²SCAN+U (U = 1.7 eV on Mn)", "program": "dft", "known_error": "In our tests on 74 crystals, none a known magnet or with a U, 83 quadrupole couplings lay typically 10% from the measured ones, but small ones can be far off, and in four salts with nearly degenerate d orbitals Fe's Mössbauer splittings were mostly 1.6 to 3 times too large."}, "notes": ["The gradients are for atoms at rest. Vzz is the tensor's principal value of largest size. A coupling is the size of eQVzz/h, for the isotope's tabulated quadrupole moment Q (Stone, IAEA, INDC(NDS)-0833, 2021). A site's number counts its element's sites in the structure's order.", "Spin–orbit coupling is left out, which can move the gradients at and beside Hf and Sn. In our tests it moved some heavy elements' by next to nothing, and Bi's in Bi₂Se₃ by over half.", "The gradients are those of the magnetic state, whose order, uneven filling of the orbitals or slight distortion can give a site a gradient or an asymmetry that the structure's symmetry forbids. Where it makes a site's atoms differ, the largest is given. An NQR line leaves out the hyperfine field of that order, which would split it.", "The remaining notes are on the crystal's structure and ground state.", "In our tests on oxides of divalent Mn or Ni, the gap in r²SCAN with a U was mostly too narrow, by up to 1.8 eV.", "r²SCAN+U can choose the wrong magnetic order, or give one to a crystal that really has none."], "caution": "Some of these results are doubtful; see the notes after them.", "structure": {"cell": {"a": 5.393, "c": 14.23}, "sites": [["Mn", "3a", 0, 0, 0], ["Mn", "3a", 0, 0, 0.4967], ["Hf", "3a", 0, 0, 0.2174], ["Sn", "3a", 0, 0, 0.7154], ["O", "9b", 0.0494, 0.6961, 0.2873], ["O", "9b", 0.0486, 0.3509, 0.7862]], "relaxed_in": "r²SCAN+U (U = 1.7 eV on Mn)", "starting_structure": "a calculated one from the Alexandria database"}, "values": {"sites": {"Mn1": {"Vzz_1e21_V_per_m2": 4.14, "asymmetry": 0.0, "Vzz_axis": "along c", "isotope": "55Mn", "quadrupole_coupling_size_MHz": 33.1, "highest_NQR_line_MHz": 9.92}, "Mn2": {"Vzz_1e21_V_per_m2": 4.76, "asymmetry": 0.0, "Vzz_axis": "along c", "isotope": "55Mn", "quadrupole_coupling_size_MHz": 38.0, "highest_NQR_line_MHz": 11.4}, "Hf": {"Vzz_1e21_V_per_m2": 3.51, "asymmetry": 0.0, "isotope": "177Hf", "quadrupole_coupling_size_MHz": 286, "highest_NQR_line_MHz": 61.3}, "Sn": {"Vzz_1e21_V_per_m2": 1.35, "asymmetry": 0.0}, "O1": {"Vzz_1e21_V_per_m2": 3.65, "asymmetry": 0.88, "isotope": "17O", "quadrupole_coupling_size_MHz": 2.26, "highest_NQR_line_MHz": 0.61}, "O2": {"Vzz_1e21_V_per_m2": 5.73, "asymmetry": 0.53, "isotope": "17O", "quadrupole_coupling_size_MHz": 3.54, "highest_NQR_line_MHz": 1.01}}}, "ground_state": {"method": "r²SCAN+U", "program": "dft", "energy_above_hull_meV_per_atom": 21, "magnetic_order": "ferrimagnetic"}, "notes_on_the_results": {"notes": ["By Löwdin's projections, Mn1's d orbitals hold 5.23 electrons, and dxy + dx²−y² − (dxz + dyz)/2 − dz² is +0.02, with z along the axis of Vzz; Mn2's d orbitals hold 5.23 electrons, and dxy + dx²−y² − (dxz + dyz)/2 − dz² is +0.02, with z along the axis of Vzz. These counts move charge from anions to cations, so they compare only between sites with like neighbours, and to about 0.03 electron. A positive imbalance makes Vzz more positive, but uneven p orbitals, which aren't counted, often outweigh it.", "Where the asymmetry is near 1, Vzz's sign and axis say little.", "The remaining notes are on the crystal's structure and ground state.", "Its opposed Mn moments are equal, as in an antiferromagnet, and it counts as ferrimagnetic only because no symmetry relates their sites."]}, "run_times": {"this_property": ["r²SCAN+U single point with electric field gradients (10 atoms, 7×7×7 k-mesh, spin-polarised): 50 s on 4 vCPUs (AMD EPYC).", "r²SCAN+U single point (10 atoms, 7×7×7 k-mesh, spin-polarised): 71 s on 4 vCPUs (AMD EPYC).", "Together these used 8.1 vCPU-minutes."]}}